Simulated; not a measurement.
{"formula": "Ba5(BO3)3F", "space_group": "Pnma", "property": "an insulator's band gap by Slater's half-occupation idea, a semilocal stand-in for GW", "method": {"name": "the DFT-1/2 method, starting from the crystal as relaxed in r²SCAN", "program": "VASP 6.6.1; Quantum ESPRESSO 7.5 for the free atoms' tabulated potentials", "run_in": "PBEsol-1/2", "in_general": "Ferreira, Marques and Teles's method (2008) adds to PBEsol the change in an atom's potential on losing half an electron, cut off to give the widest gap. It is self-consistent, without spin–orbit coupling. Against Tran and Blaha's measured gaps (2017), ours average 0.3 eV too wide for 32 semiconductors (at worst 1.0), and too narrow for five wide-gap oxides (0.5), seven wide-gap halides (1.0), and copper(I) oxide and halides (0.9). Quantum ESPRESSO's atomic code gives that change in the potential, and VASP the levels. Our own scripts trim the change, add it to the PAW data, choose the shells and radii, and find the band edges.", "caveats": ["Its base functional and its rule for d shells were kept here partly because the alternatives overshot measured gaps further, and this crystal may have been among those compared."]}, "values": {"band_gap_in_PBEsol-1/2_in_eV": 6.97, "excess_of_the_least_direct_gap_over_the_band_gap_in_PBEsol-1/2_in_eV": 0}, "structure": {"cell": {"a": 7.634, "b": 14.835, "c": 10.304}, "sites": [["Ba", "4c", 0.2125, 0.25, 0.021], ["Ba", "8d", 0.0258, 0.6103, 0.2525], ["Ba", "8d", 0.2463, 0.1194, 0.3739], ["B", "4c", 0.2212, 0.25, 0.6145], ["B", "8d", 0.1986, 0.0403, 0.0602], ["O", "4c", 0.067, 0.25, 0.5452], ["O", "4c", 0.2194, 0.25, 0.7493], ["O", "4c", 0.3801, 0.25, 0.5507], ["O", "8d", 0.0919, 0.0892, 0.1429], ["O", "8d", 0.2211, 0.0374, 0.6048], ["O", "8d", 0.2252, 0.0681, 0.9332], ["F", "4c", 0.3958, 0.25, 0.2356]], "relaxed_in": "r²SCAN", "starting_structure": "a measured one from the Crystallography Open Database"}, "notes_on_the_results": {"notes": ["Band gap in PBEsol-1/2, by VASP, on the structure that r²SCAN gave: 6.97 eV, direct, at Γ.", "In plain PBEsol, the valence top's projection on the atoms' orbitals is 95% O p. F 2p held at least a quarter of the top at a later stage, once another shell had been corrected. Half an electron was taken from each of O 2p and F 2p.", "The radii were scanned on a coarser k-mesh, where plain PBEsol gives a gap of 4.00 eV. Each shell was scanned with the other kept shells corrected. With O 2p's potential cut off at 1.34, 1.56 and 1.83 Å, the gap is 6.57, 6.93 and 6.71 eV, against 4.05 without it, so 1.59 Å was taken, at the peak of a curve through those. With F 2p's potential cut off at 1.00, 1.17 and 1.37 Å, the gap is 6.96, 6.97 and 6.95 eV, against 6.80 without it, so 1.11 Å was taken, at the peak of a curve through those.", "With the correction, the projection is 94% O p at the valence top, and 39% O s, 27% Ba s and 15% Ba d at the conduction bottom. Only 19% of the bottom projects on the atoms' orbitals, so much of it lies outside their spheres, which those shares don't show.", "Band gap in r²SCAN itself, by our DFT code in the ground state: 4.63 eV, direct, at Γ."]}, "run_times": {"this_calculation": ["VASP, PBEsol-1/2 ground state and band-edge search, with the coarser runs that choose the correction (72 atoms, 12 k-points): 2.2 h on 16 vCPUs (AMD EPYC)."]}}